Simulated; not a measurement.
{"material": "amorphous Ba₀.₆In₀.₄O₁.₂ on 4H-SiC", "family": "amorphous insulators on GaN and silicon carbide", "design": {"channel": "4H-SiC", "host": "Ba", "guest": "In", "share": 0.4, "nitrogen": 0}, "what": "one periodic stack of amorphous Ba₀.₆In₀.₄O₁.₂ and 4H-SiC(0001), with two interfaces", "formula": "Ba24In16C120H24O60Si120", "method": "Quenched from the melt with the learned potential PET-MAD, and partly relaxed in r²SCAN with the channel's inner planes held. The barriers use this stack's line-up, HSE06 edges for the channel, and dielectric-dependent PBE0 edges for the vibrating glass. The channel is two mirrored halves, whose backs are capped with hydrogen and face each other across a gap.", "check_against_measurements": {"summary": "Barriers for holes were compared with 18 photoemission values from three groups, mostly of simple oxides on GaN. A change of insulator within one group's values was 0.63 eV off, against 1.03 eV for predicting no change, but among the metal oxides alone it was hardly better than predicting no change. Barriers for electrons failed the same check (1.6 eV off, no better than no change), and oxynitrides, the interface's own dipole and the other properties are unchecked.", "properties": {"barrier for holes": {"bar": "missed, with an error in a change of 0.63 eV, where 0.5 was allowed and predicting no change gives 1.03", "least_change_taken_as_resolved": "0.65 eV"}}, "failed": {"barrier for electrons": "an error in a change of 1.63 eV, against a bar of 0.50 and 1.60 for predicting no change"}}, "known_limit": "Against 12 measured cases on GaN and SiC, ten of this method's conduction edges were within about 0.8 eV, as often high as low. MgO's was about 3 eV too low, and that of an oxide of Al and Ti 1.5 eV too high. So a change in the barrier for electrons between insulators was no better than predicting none.", "caveats": ["By our own rule, a cell is partly crystallised if its cations' strongest Bragg peak is over half a perfect crystal's. Glassy ones have 0.15 to 0.4 of it, and some lie between.", "The hybrid's gaps of these glasses can miss those of real films by about 2 eV either way. Silica's is 9.9 eV against a measured 8.9 (Afanas'ev and Stesmans, 2000), and MgO's barriers on GaN are 2.3 eV for holes and 0.1 for electrons, against a measured 1.2 and 2.8 (Supardan and colleagues, 2019)."], "quench_ps": 13.8, "partly_crystallised": false, "strongest_bragg_peak_of_the_cations": 0.431, "barriers_ev": {"electrons": -1.853, "holes": 2.425}, "r2scan_gap_at_one_k_point_ev": 0.652, "largest_force_left_ev_angstrom": 0.276, "structure_from_learned_potential": {"lattice_angstrom": [[9.228, 5.328, 0.0], [-9.228, 5.328, 0.0], [0.0, 0.0, 49.15]], "sites_fractional": [["Si", 0.0, 0.5033, 0.5566], ["Si", 0.1675, 0.8381, 0.557], ["Si", 0.994, 0.9984, 0.5583], ["Si", 0.1663, 0.338, 0.5586], ["Si", 0.3328, 0.6743, 0.5579], ["Si", 0.3365, 0.1694, 0.5574], ["Si", 0.5004, 0.5019, 0.5583], ["Si", 0.6593, 0.8273, 0.5569], ["Si", 0.5023, 0.0038, 0.558], ["Si", 0.6682, 0.3391, 0.5586], ["Si", 0.8306, 0.6689, 0.5569], ["Si", 0.8347, 0.1702, 0.5582], ["C", 0.166, 0.6708, 0.5442], ["C", 0.3352, 0.003, 0.5447], ["C", 0.1658, 0.168, 0.546], ["C", 0.3336, 0.5042, 0.5459], ["C", 0.4987, 0.8375, 0.5442], ["C", 0.5006, 0.3356, 0.5449], ["C", 0.6648, 0.6649, 0.5438], ["C", 0.8298, 0.9994, 0.5451], ["C", 0.6676, 0.1712, 0.5455], ["C", 0.8326, 0.5026, 0.5445], ["C", 0.9992, 0.8355, 0.5449], ["C", 0.0012, 0.3362, 0.5447], ["Si", 0.1667, 0.6674, 0.5063], ["Si", 0.3339, 0.0004, 0.5064], ["Si", 0.1663, 0.1669, 0.507], ["Si", 0.3333, 0.5007, 0.507], ["Si", 0.4996, 0.8342, 0.5063], ["Si", 0.5003, 0.3338, 0.5066], ["Si", 0.6661, 0.6659, 0.5061], ["Si", 0.8327, 0.9998, 0.5068], ["Si", 0.6667, 0.1674, 0.5069], ["Si", 0.8327, 0.5, 0.5064], ["Si", 0.9996, 0.8336, 0.5065], ["Si", 0.0004, 0.3336, 0.5065], ["C", 0.1667, 0.5, 0.4936], ["C", 0.3333, 0.8333, 0.4936], ["C", 0.1667, 1.0, 0.4936], ["C", 0.3333, 0.3333, 0.4936], ["C", 0.5, 0.6667, 0.4936], ["C", 0.5, 0.1667, 0.4936], ["C", 0.6667, 0.5, 0.4936], ["C", 0.8333, 0.8333, 0.4936], ["C", 0.6667, 1.0, 0.4936], ["C", 0.8333, 0.3333, 0.4936], ["C", 0.0, 0.6667, 0.4936], ["C", 0.0, 0.1667, 0.4936], ["Si", 0.1667, 0.5, 0.4551], ["Si", 0.3333, 0.8333, 0.4551], ["Si", 0.1667, 1.0, 0.4551], ["Si", 0.3333, 0.3333, 0.4551], ["Si", 0.5, 0.6667, 0.4551], ["Si", 0.5, 0.1667, 0.4551], ["Si", 0.6667, 0.5, 0.4551], ["Si", 0.8333, 0.8333, 0.4551], ["Si", 0.6667, 1.0, 0.4551], ["Si", 0.8333, 0.3333, 0.4551], ["Si", 0.0, 0.6667, 0.4551], ["Si", 0.0, 0.1667, 0.4551], ["C", 0.1667, 0.6667, 0.4423], ["C", 0.3333, 0.0, 0.4423], ["C", 0.1667, 0.1667, 0.4423], ["C", 0.3333, 0.5, 0.4423], ["C", 0.5, 0.8333, 0.4423], ["C", 0.5, 0.3333, 0.4423], ["C", 0.6667, 0.6667, 0.4423], ["C", 0.8333, 0.0, 0.4423], ["C", 0.6667, 0.1667, 0.4423], ["C", 0.8333, 0.5, 0.4423], ["C", 0.0, 0.8333, 0.4423], ["C", 0.0, 0.3333, 0.4423], ["Si", 0.1667, 0.6667, 0.4039], ["Si", 0.3333, 0.0, 0.4039], ["Si", 0.1667, 0.1667, 0.4039], ["Si", 0.3333, 0.5, 0.4039], ["Si", 0.5, 0.8333, 0.4039], ["Si", 0.5, 0.3333, 0.4039], ["Si", 0.6667, 0.6667, 0.4039], ["Si", 0.8333, 0.0, 0.4039], ["Si", 0.6667, 0.1667, 0.4039], ["Si", 0.8333, 0.5, 0.4039], ["Si", 0.0, 0.8333, 0.4039], ["Si", 0.0, 0.3333, 0.4039], ["C", 1.0, 0.5, 0.3912], ["C", 0.1667, 0.8333, 0.3912], ["C", 0.0, 0.0, 0.3912], ["C", 0.1667, 0.3333, 0.3912], ["C", 0.3333, 0.6667, 0.3912], ["C", 0.3333, 0.1667, 0.3912], ["C", 0.5, 0.5, 0.3912], ["C", 0.6667, 0.8333, 0.3912], ["C", 0.5, 1.0, 0.3912], ["C", 0.6667, 0.3333, 0.3912], ["C", 0.8333, 0.6667, 0.3912], ["C", 0.8333, 0.1667, 0.3912], ["Si", 1.0, 0.5, 0.3527], ["Si", 0.1667, 0.8333, 0.3527], ["Si", 0.0, 0.0, 0.3527], ["Si", 0.1667, 0.3333, 0.3527], ["Si", 0.3333, 0.6667, 0.3527], ["Si", 0.3333, 0.1667, 0.3527], ["Si", 0.5, 0.5, 0.3527], ["Si", 0.6667, 0.8333, 0.3527], ["Si", 0.5, 1.0, 0.3527], ["Si", 0.6667, 0.3333, 0.3527], ["Si", 0.8333, 0.6667, 0.3527], ["Si", 0.8333, 0.1667, 0.3527], ["C", 0.1667, 0.6667, 0.3398], ["C", 0.3333, 0.0, 0.3398], ["C", 0.1667, 0.1667, 0.3398], ["C", 0.3333, 0.5, 0.3398], ["C", 0.5, 0.8333, 0.3398], ["C", 0.5, 0.3333, 0.3398], ["C", 0.6667, 0.6667, 0.3398], ["C", 0.8333, 0.0, 0.3398], ["C", 0.6667, 0.1667, 0.3398], ["C", 0.8333, 0.5, 0.3398], ["C", 0.0, 0.8333, 0.3398], ["C", 0.0, 0.3333, 0.3398], ["H", 0.1667, 0.6667, 0.3181], ["H", 0.3333, 0.0, 0.3181], ["H", 0.1667, 0.1667, 0.3181], ["H", 0.3333, 0.5, 0.3181], ["H", 0.5, 0.8333, 0.3181], ["H", 0.5, 0.3333, 0.3181], ["H", 0.6667, 0.6667, 0.3181], ["H", 0.8333, 0.0, 0.3181], ["H", 0.6667, 0.1667, 0.3181], ["H", 0.8333, 0.5, 0.3181], ["H", 0.0, 0.8333, 0.3181], ["H", 0.0, 0.3333, 0.3181], ["Si", 0.0058, 0.5041, 0.9998], ["Si", 0.1686, 0.8341, 0.9992], ["Si", 0.9981, 0.0078, 0.0001], ["Si", 0.1685, 0.3358, 0.012], ["Si", 0.3351, 0.6707, 0.9978], ["Si", 0.3301, 0.1656, 0.9991], ["Si", 0.4974, 0.4939, 0.9979], ["Si", 0.6693, 0.8432, 0.9991], ["Si", 0.4949, 0.9991, 0.9984], ["Si", 0.6733, 0.336, 0.9976], ["Si", 0.835, 0.6708, 0.9974], ["Si", 0.841, 0.1715, 0.0003], ["C", 0.1701, 0.6688, 0.0127], ["C", 0.3319, 0.0014, 0.0128], ["C", 0.1676, 0.1682, 0.0146], ["C", 0.3365, 0.5042, 0.0126], ["C", 0.4987, 0.8345, 0.0123], ["C", 0.5021, 0.3319, 0.0116], ["C", 0.6653, 0.6676, 0.0105], ["C", 0.8339, 0.0039, 0.0141], ["C", 0.6682, 0.1671, 0.0113], ["C", 0.837, 0.5042, 0.0117], ["C", 0.0006, 0.8375, 0.0114], ["C", 0.0024, 0.3383, 0.0148], ["Si", 0.1677, 0.6679, 0.0508], ["Si", 0.3336, 0.0002, 0.0508], ["Si", 0.1668, 0.1651, 0.0527], ["Si", 0.3359, 0.5029, 0.052], ["Si", 0.4995, 0.834, 0.0505], ["Si", 0.5014, 0.333, 0.0503], ["Si", 0.667, 0.6667, 0.0499], ["Si", 0.8325, 0.9998, 0.0514], ["Si", 0.666, 0.166, 0.0502], ["Si", 0.8337, 0.5013, 0.0503], ["Si", 0.9994, 0.8333, 0.0503], ["Si", 0.9987, 0.3341, 0.0529], ["C", 0.1667, 0.5, 0.0639], ["C", 0.3333, 0.8333, 0.0639], ["C", 0.1667, 1.0, 0.0639], ["C", 0.3333, 0.3333, 0.0639], ["C", 0.5, 0.6667, 0.0639], ["C", 0.5, 0.1667, 0.0639], ["C", 0.6667, 0.5, 0.0639], ["C", 0.8333, 0.8333, 0.0639], ["C", 0.6667, 1.0, 0.0639], ["C", 0.8333, 0.3333, 0.0639], ["C", 0.0, 0.6667, 0.0639], ["C", 0.0, 0.1667, 0.0639], ["Si", 0.1667, 0.5, 0.1025], ["Si", 0.3333, 0.8333, 0.1025], ["Si", 0.1667, 1.0, 0.1025], ["Si", 0.3333, 0.3333, 0.1025], ["Si", 0.5, 0.6667, 0.1025], ["Si", 0.5, 0.1667, 0.1025], ["Si", 0.6667, 0.5, 0.1025], ["Si", 0.8333, 0.8333, 0.1025], ["Si", 0.6667, 1.0, 0.1025], ["Si", 0.8333, 0.3333, 0.1025], ["Si", 0.0, 0.6667, 0.1025], ["Si", 0.0, 0.1667, 0.1025], ["C", 0.1667, 0.6667, 0.1153], ["C", 0.3333, 0.0, 0.1153], ["C", 0.1667, 0.1667, 0.1153], ["C", 0.3333, 0.5, 0.1153], ["C", 0.5, 0.8333, 0.1153], ["C", 0.5, 0.3333, 0.1153], ["C", 0.6667, 0.6667, 0.1153], ["C", 0.8333, 0.0, 0.1153], ["C", 0.6667, 0.1667, 0.1153], ["C", 0.8333, 0.5, 0.1153], ["C", 0.0, 0.8333, 0.1153], ["C", 0.0, 0.3333, 0.1153], ["Si", 0.1667, 0.6667, 0.1537], ["Si", 0.3333, 0.0, 0.1537], ["Si", 0.1667, 0.1667, 0.1537], ["Si", 0.3333, 0.5, 0.1537], ["Si", 0.5, 0.8333, 0.1537], ["Si", 0.5, 0.3333, 0.1537], ["Si", 0.6667, 0.6667, 0.1537], ["Si", 0.8333, 0.0, 0.1537], ["Si", 0.6667, 0.1667, 0.1537], ["Si", 0.8333, 0.5, 0.1537], ["Si", 0.0, 0.8333, 0.1537], ["Si", 0.0, 0.3333, 0.1537], ["C", 1.0, 0.5, 0.1664], ["C", 0.1667, 0.8333, 0.1664], ["C", 0.0, 0.0, 0.1664], ["C", 0.1667, 0.3333, 0.1664], ["C", 0.3333, 0.6667, 0.1664], ["C", 0.3333, 0.1667, 0.1664], ["C", 0.5, 0.5, 0.1664], ["C", 0.6667, 0.8333, 0.1664], ["C", 0.5, 1.0, 0.1664], ["C", 0.6667, 0.3333, 0.1664], ["C", 0.8333, 0.6667, 0.1664], ["C", 0.8333, 0.1667, 0.1664], ["Si", 1.0, 0.5, 0.2049], ["Si", 0.1667, 0.8333, 0.2049], ["Si", 0.0, 0.0, 0.2049], ["Si", 0.1667, 0.3333, 0.2049], ["Si", 0.3333, 0.6667, 0.2049], ["Si", 0.3333, 0.1667, 0.2049], ["Si", 0.5, 0.5, 0.2049], ["Si", 0.6667, 0.8333, 0.2049], ["Si", 0.5, 1.0, 0.2049], ["Si", 0.6667, 0.3333, 0.2049], ["Si", 0.8333, 0.6667, 0.2049], ["Si", 0.8333, 0.1667, 0.2049], ["C", 0.1667, 0.6667, 0.2177], ["C", 0.3333, 0.0, 0.2177], ["C", 0.1667, 0.1667, 0.2177], ["C", 0.3333, 0.5, 0.2177], ["C", 0.5, 0.8333, 0.2177], ["C", 0.5, 0.3333, 0.2177], ["C", 0.6667, 0.6667, 0.2177], ["C", 0.8333, 0.0, 0.2177], ["C", 0.6667, 0.1667, 0.2177], ["C", 0.8333, 0.5, 0.2177], ["C", 0.0, 0.8333, 0.2177], ["C", 0.0, 0.3333, 0.2177], ["H", 0.1667, 0.6667, 0.2395], ["H", 0.3333, 0.0, 0.2395], ["H", 0.1667, 0.1667, 0.2395], ["H", 0.3333, 0.5, 0.2395], ["H", 0.5, 0.8333, 0.2395], ["H", 0.5, 0.3333, 0.2395], ["H", 0.6667, 0.6667, 0.2395], ["H", 0.8333, 0.0, 0.2395], ["H", 0.6667, 0.1667, 0.2395], ["H", 0.8333, 0.5, 0.2395], ["H", 0.0, 0.8333, 0.2395], ["H", 0.0, 0.3333, 0.2395], ["O", 0.8295, 0.6726, 0.5904], ["O", 0.1692, 0.8229, 0.9663], ["O", 0.3284, 0.6881, 0.5905], ["Ba", 0.6593, 0.6351, 0.7535], ["In", 0.6985, 0.5407, 0.879], ["O", 0.9468, 0.3233, 0.7439], ["O", 0.7551, 0.4364, 0.9078], ["O", 0.449, 0.7945, 0.9047], ["O", 0.3369, 0.6616, 0.9645], ["O", 0.1792, 0.4119, 0.8513], ["O", 0.3343, 0.9886, 0.9101], ["O", 0.0179, 0.4934, 0.9671], ["O", 0.299, 0.1589, 0.9671], ["Ba", 0.4742, 0.2663, 0.9307], ["In", 0.3386, 0.8507, 0.6181], ["O", 0.4674, 0.4717, 0.9656], ["O", 0.6306, 0.6595, 0.6554], ["O", 0.1578, 0.6794, 0.6383], ["Ba", 0.8837, 0.8828, 0.6764], ["Ba", 0.9431, 0.3522, 0.6293], ["O", 0.6348, 0.797, 0.5888], ["In", 0.2691, 0.0266, 0.8147], ["In", 0.6605, 0.5336, 0.6194], ["O", 0.8407, 0.1767, 0.5908], ["O", 0.5796, 0.0597, 0.7538], ["Ba", 0.579, 0.6775, 0.934], ["O", 0.5336, 0.7703, 0.7772], ["O", 0.4981, 0.4658, 0.7137], ["Ba", 0.9628, 0.4302, 0.8752], ["In", 0.4922, 0.6233, 0.6892], ["In", 0.3129, 0.8096, 0.9363], ["Ba", 0.2527, 0.3346, 0.8032], ["Ba", 0.6587, 0.0182, 0.8009], ["Ba", 0.1447, 0.8382, 0.8765], ["O", 0.6009, 0.1889, 0.7021], ["O", 0.8554, 0.7318, 0.712], ["O", 0.0771, 0.6549, 0.9145], ["O", 0.5276, 0.3978, 0.7812], ["O", 0.4969, 0.3391, 0.6449], ["O", 0.843, 0.5661, 0.6414], ["In", 0.7552, 0.1712, 0.7273], ["In", 0.6014, 0.0348, 0.675], ["O", 0.8392, 0.6743, 0.9637], ["O", 0.1706, 0.8472, 0.5906], ["Ba", 0.74, 0.9648, 0.6216], ["O", 0.4956, 0.1285, 0.8229], ["O", 0.2308, 0.7595, 0.7423], ["Ba", 0.8877, 0.7512, 0.8206], ["In", 0.1662, 0.158, 0.6099], ["Ba", 0.0725, 0.9355, 0.935], ["In", 0.3206, 0.1748, 0.6674], ["O", 0.6585, 0.9115, 0.8448], ["O", 0.4995, 0.4958, 0.5915], ["O", 0.808, 0.1776, 0.887], ["In", 0.0024, 0.6756, 0.6123], ["O", 0.2156, 0.1029, 0.7042], ["In", 0.2849, 0.3073, 0.8701], ["O", 0.6688, 0.3515, 0.5922], ["O", 0.3474, 0.0247, 0.6447], ["Ba", 0.0492, 0.5632, 0.7744], ["O", 0.0053, 0.0425, 0.9685], ["O", 0.178, 0.1092, 0.8432], ["O", 0.1376, 0.1821, 0.6501], ["O", 0.9052, 0.6777, 0.7752], ["O", 0.1522, 0.808, 0.8235], ["O", 0.4769, 0.9911, 0.9656], ["Ba", 0.4378, 0.2124, 0.7421], ["O", 0.8155, 0.0913, 0.6926], ["O", 0.4866, 0.4758, 0.8925], ["O", 0.686, 0.1811, 0.6428], ["Ba", 0.5518, 0.0451, 0.8732], ["O", 0.9989, 0.508, 0.5895], ["In", 0.5248, 0.1864, 0.6188], ["Ba", 0.4494, 0.6639, 0.8598], ["O", 0.3433, 0.1684, 0.5912], ["O", 0.6896, 0.3443, 0.9645], ["Ba", 0.2479, 0.7516, 0.6848], ["Ba", 0.075, 0.8864, 0.743], ["In", 0.5789, 0.3542, 0.8186], ["O", 0.1666, 0.3372, 0.5924], ["O", 0.1647, 0.2019, 0.9043], ["Ba", 0.1488, 0.3285, 0.9484], ["O", 0.8806, 0.202, 0.9688], ["O", 0.2184, 0.0962, 0.7794], ["O", 0.9874, 0.9947, 0.5919], ["O", 0.8522, 0.7614, 0.8778], ["Ba", 0.1134, 0.291, 0.703], ["Ba", 0.7107, 0.4646, 0.6853], ["Ba", 0.6965, 0.0849, 0.9371], ["O", 0.2717, 0.5259, 0.6805], ["Ba", 0.9151, 0.0367, 0.8699], ["O", 0.7654, 0.4822, 0.8417], ["Ba", 0.3536, 0.5454, 0.6272], ["In", 0.891, 0.5362, 0.9416], ["O", 0.6796, 0.871, 0.9669], ["In", 0.4504, 0.8339, 0.7463], ["O", 0.48, 0.8504, 0.6503], ["O", 0.5187, 0.8178, 0.7071], ["O", 0.4465, 0.4161, 0.8383], ["O", 0.5027, 0.0094, 0.5919]]}, "structure_after_r2scan": {"lattice_angstrom": [[9.228, 5.328, 0.0], [-9.228, 5.328, 0.0], [0.0, 0.0, 49.15]], "sites_fractional": [["Si", 0.9999, 0.5025, 0.5563], ["Si", 0.1679, 0.8371, 0.5569], ["Si", 0.9942, 0.9969, 0.5578], ["Si", 0.1664, 0.336, 0.5585], ["Si", 0.3321, 0.6717, 0.5572], ["Si", 0.3375, 0.1677, 0.557], ["Si", 0.5007, 0.5001, 0.5578], ["Si", 0.659, 0.8261, 0.5573], ["Si", 0.5025, 0.002, 0.5576], ["Si", 0.6689, 0.3386, 0.5579], ["Si", 0.831, 0.6682, 0.5567], ["Si", 0.8344, 0.169, 0.5581], ["C", 0.1658, 0.6696, 0.5441], ["C", 0.3354, 0.0015, 0.5447], ["C", 0.1664, 0.1668, 0.5462], ["C", 0.3334, 0.5022, 0.5458], ["C", 0.4988, 0.8356, 0.5442], ["C", 0.5007, 0.3342, 0.5447], ["C", 0.665, 0.6645, 0.544], ["C", 0.8295, 0.9982, 0.5453], ["C", 0.6676, 0.1702, 0.5455], ["C", 0.833, 0.5022, 0.5444], ["C", 0.9996, 0.8344, 0.5449], ["C", 0.0013, 0.3351, 0.5449], ["Si", 0.1665, 0.6673, 0.5061], ["Si", 0.3339, 1.0, 0.5062], ["Si", 0.1665, 0.1667, 0.5068], ["Si", 0.3333, 0.5004, 0.5068], ["Si", 0.4998, 0.834, 0.5062], ["Si", 0.5004, 0.3335, 0.5063], ["Si", 0.6662, 0.6659, 0.5061], ["Si", 0.8324, 0.9994, 0.5067], ["Si", 0.6667, 0.1672, 0.5067], ["Si", 0.8328, 0.5001, 0.5062], ["Si", 0.9997, 0.8333, 0.5063], ["Si", 0.0005, 0.3336, 0.5065], ["C", 0.1667, 0.5, 0.4936], ["C", 0.3333, 0.8333, 0.4936], ["C", 0.1667, 1.0, 0.4936], ["C", 0.3333, 0.3333, 0.4936], ["C", 0.5, 0.6667, 0.4936], ["C", 0.5, 0.1667, 0.4936], ["C", 0.6667, 0.5, 0.4936], ["C", 0.8333, 0.8333, 0.4936], ["C", 0.6667, 1.0, 0.4936], ["C", 0.8333, 0.3333, 0.4936], ["C", 0.0, 0.6667, 0.4936], ["C", 0.0, 0.1667, 0.4936], ["Si", 0.1667, 0.5, 0.4551], ["Si", 0.3333, 0.8333, 0.4551], ["Si", 0.1667, 1.0, 0.4551], ["Si", 0.3333, 0.3333, 0.4551], ["Si", 0.5, 0.6667, 0.4551], ["Si", 0.5, 0.1667, 0.4551], ["Si", 0.6667, 0.5, 0.4551], ["Si", 0.8333, 0.8333, 0.4551], ["Si", 0.6667, 1.0, 0.4551], ["Si", 0.8333, 0.3333, 0.4551], ["Si", 0.0, 0.6667, 0.4551], ["Si", 0.0, 0.1667, 0.4551], ["C", 0.1667, 0.6667, 0.4423], ["C", 0.3333, 0.0, 0.4423], ["C", 0.1667, 0.1667, 0.4423], ["C", 0.3333, 0.5, 0.4423], ["C", 0.5, 0.8333, 0.4423], ["C", 0.5, 0.3333, 0.4423], ["C", 0.6667, 0.6667, 0.4423], ["C", 0.8333, 0.0, 0.4423], ["C", 0.6667, 0.1667, 0.4423], ["C", 0.8333, 0.5, 0.4423], ["C", 0.0, 0.8333, 0.4423], ["C", 0.0, 0.3333, 0.4423], ["Si", 0.1667, 0.6667, 0.4039], ["Si", 0.3333, 0.0, 0.4039], ["Si", 0.1667, 0.1667, 0.4039], ["Si", 0.3333, 0.5, 0.4039], ["Si", 0.5, 0.8333, 0.4039], ["Si", 0.5, 0.3333, 0.4039], ["Si", 0.6667, 0.6667, 0.4039], ["Si", 0.8333, 0.0, 0.4039], ["Si", 0.6667, 0.1667, 0.4039], ["Si", 0.8333, 0.5, 0.4039], ["Si", 0.0, 0.8333, 0.4039], ["Si", 0.0, 0.3333, 0.4039], ["C", 1.0, 0.5, 0.3912], ["C", 0.1667, 0.8333, 0.3912], ["C", 0.0, 0.0, 0.3912], ["C", 0.1667, 0.3333, 0.3912], ["C", 0.3333, 0.6667, 0.3912], ["C", 0.3333, 0.1667, 0.3912], ["C", 0.5, 0.5, 0.3912], ["C", 0.6667, 0.8333, 0.3912], ["C", 0.5, 1.0, 0.3912], ["C", 0.6667, 0.3333, 0.3912], ["C", 0.8333, 0.6667, 0.3912], ["C", 0.8333, 0.1667, 0.3912], ["Si", 1.0, 0.5, 0.3527], ["Si", 0.1667, 0.8333, 0.3527], ["Si", 0.0, 0.0, 0.3527], ["Si", 0.1667, 0.3333, 0.3527], ["Si", 0.3333, 0.6667, 0.3527], ["Si", 0.3333, 0.1667, 0.3527], ["Si", 0.5, 0.5, 0.3527], ["Si", 0.6667, 0.8333, 0.3527], ["Si", 0.5, 1.0, 0.3527], ["Si", 0.6667, 0.3333, 0.3527], ["Si", 0.8333, 0.6667, 0.3527], ["Si", 0.8333, 0.1667, 0.3527], ["C", 0.1667, 0.6667, 0.3398], ["C", 0.3333, 0.0, 0.3398], ["C", 0.1667, 0.1667, 0.3398], ["C", 0.3333, 0.5, 0.3398], ["C", 0.5, 0.8333, 0.3398], ["C", 0.5, 0.3333, 0.3398], ["C", 0.6667, 0.6667, 0.3398], ["C", 0.8333, 0.0, 0.3398], ["C", 0.6667, 0.1667, 0.3398], ["C", 0.8333, 0.5, 0.3398], ["C", 0.0, 0.8333, 0.3398], ["C", 0.0, 0.3333, 0.3398], ["H", 0.1667, 0.6667, 0.3181], ["H", 0.3333, 0.0, 0.3181], ["H", 0.1667, 0.1667, 0.3181], ["H", 0.3333, 0.5, 0.3181], ["H", 0.5, 0.8333, 0.3181], ["H", 0.5, 0.3333, 0.3181], ["H", 0.6667, 0.6667, 0.3181], ["H", 0.8333, 0.0, 0.3181], ["H", 0.6667, 0.1667, 0.3181], ["H", 0.8333, 0.5, 0.3181], ["H", 0.0, 0.8333, 0.3181], ["H", 0.0, 0.3333, 0.3181], ["Si", 0.0064, 0.5011, 0.0005], ["Si", 0.1678, 0.8312, 0.9995], ["Si", 0.9966, 0.0029, 1.0], ["Si", 0.1677, 0.3342, 0.0117], ["Si", 0.335, 0.6677, 0.9985], ["Si", 0.3287, 0.1628, 0.9994], ["Si", 0.4961, 0.4907, 0.9984], ["Si", 0.6684, 0.8393, 0.9989], ["Si", 0.4945, 0.9965, 0.9986], ["Si", 0.6724, 0.3331, 0.9983], ["Si", 0.8342, 0.6669, 0.9974], ["Si", 0.8406, 0.1687, 0.0007], ["C", 0.1702, 0.6671, 0.0129], ["C", 0.3314, 0.9991, 0.0127], ["C", 0.166, 0.166, 0.0142], ["C", 0.3361, 0.5017, 0.0129], ["C", 0.4992, 0.8328, 0.0122], ["C", 0.5013, 0.3291, 0.0117], ["C", 0.6649, 0.665, 0.0102], ["C", 0.833, 0.0002, 0.0138], ["C", 0.6676, 0.1645, 0.0114], ["C", 0.8367, 0.5017, 0.0117], ["C", 0.9999, 0.8341, 0.0113], ["C", 0.0014, 0.3354, 0.0152], ["Si", 0.1677, 0.6676, 0.051], ["Si", 0.3335, 0.9999, 0.0508], ["Si", 0.1663, 0.1649, 0.0526], ["Si", 0.3354, 0.5022, 0.0521], ["Si", 0.4996, 0.8337, 0.0505], ["Si", 0.5012, 0.3324, 0.0504], ["Si", 0.6668, 0.6661, 0.0499], ["Si", 0.8323, 0.9991, 0.0513], ["Si", 0.6659, 0.1653, 0.0503], ["Si", 0.8338, 0.501, 0.0505], ["Si", 0.9992, 0.8328, 0.0503], ["Si", 0.9988, 0.3336, 0.053], ["C", 0.1667, 0.5, 0.0639], ["C", 0.3333, 0.8333, 0.0639], ["C", 0.1667, 1.0, 0.0639], ["C", 0.3333, 0.3333, 0.0639], ["C", 0.5, 0.6667, 0.0639], ["C", 0.5, 0.1667, 0.0639], ["C", 0.6667, 0.5, 0.0639], ["C", 0.8333, 0.8333, 0.0639], ["C", 0.6667, 1.0, 0.0639], ["C", 0.8333, 0.3333, 0.0639], ["C", 0.0, 0.6667, 0.0639], ["C", 0.0, 0.1667, 0.0639], ["Si", 0.1667, 0.5, 0.1025], ["Si", 0.3333, 0.8333, 0.1025], ["Si", 0.1667, 1.0, 0.1025], ["Si", 0.3333, 0.3333, 0.1025], ["Si", 0.5, 0.6667, 0.1025], ["Si", 0.5, 0.1667, 0.1025], ["Si", 0.6667, 0.5, 0.1025], ["Si", 0.8333, 0.8333, 0.1025], ["Si", 0.6667, 1.0, 0.1025], ["Si", 0.8333, 0.3333, 0.1025], ["Si", 0.0, 0.6667, 0.1025], ["Si", 0.0, 0.1667, 0.1025], ["C", 0.1667, 0.6667, 0.1153], ["C", 0.3333, 0.0, 0.1153], ["C", 0.1667, 0.1667, 0.1153], ["C", 0.3333, 0.5, 0.1153], ["C", 0.5, 0.8333, 0.1153], ["C", 0.5, 0.3333, 0.1153], ["C", 0.6667, 0.6667, 0.1153], ["C", 0.8333, 0.0, 0.1153], ["C", 0.6667, 0.1667, 0.1153], ["C", 0.8333, 0.5, 0.1153], ["C", 0.0, 0.8333, 0.1153], ["C", 0.0, 0.3333, 0.1153], ["Si", 0.1667, 0.6667, 0.1537], ["Si", 0.3333, 0.0, 0.1537], ["Si", 0.1667, 0.1667, 0.1537], ["Si", 0.3333, 0.5, 0.1537], ["Si", 0.5, 0.8333, 0.1537], ["Si", 0.5, 0.3333, 0.1537], ["Si", 0.6667, 0.6667, 0.1537], ["Si", 0.8333, 0.0, 0.1537], ["Si", 0.6667, 0.1667, 0.1537], ["Si", 0.8333, 0.5, 0.1537], ["Si", 0.0, 0.8333, 0.1537], ["Si", 0.0, 0.3333, 0.1537], ["C", 1.0, 0.5, 0.1664], ["C", 0.1667, 0.8333, 0.1664], ["C", 0.0, 0.0, 0.1664], ["C", 0.1667, 0.3333, 0.1664], ["C", 0.3333, 0.6667, 0.1664], ["C", 0.3333, 0.1667, 0.1664], ["C", 0.5, 0.5, 0.1664], ["C", 0.6667, 0.8333, 0.1664], ["C", 0.5, 1.0, 0.1664], ["C", 0.6667, 0.3333, 0.1664], ["C", 0.8333, 0.6667, 0.1664], ["C", 0.8333, 0.1667, 0.1664], ["Si", 1.0, 0.5, 0.2049], ["Si", 0.1667, 0.8333, 0.2049], ["Si", 0.0, 0.0, 0.2049], ["Si", 0.1667, 0.3333, 0.2049], ["Si", 0.3333, 0.6667, 0.2049], ["Si", 0.3333, 0.1667, 0.2049], ["Si", 0.5, 0.5, 0.2049], ["Si", 0.6667, 0.8333, 0.2049], ["Si", 0.5, 1.0, 0.2049], ["Si", 0.6667, 0.3333, 0.2049], ["Si", 0.8333, 0.6667, 0.2049], ["Si", 0.8333, 0.1667, 0.2049], ["C", 0.1667, 0.6667, 0.2177], ["C", 0.3333, 0.0, 0.2177], ["C", 0.1667, 0.1667, 0.2177], ["C", 0.3333, 0.5, 0.2177], ["C", 0.5, 0.8333, 0.2177], ["C", 0.5, 0.3333, 0.2177], ["C", 0.6667, 0.6667, 0.2177], ["C", 0.8333, 0.0, 0.2177], ["C", 0.6667, 0.1667, 0.2177], ["C", 0.8333, 0.5, 0.2177], ["C", 0.0, 0.8333, 0.2177], ["C", 0.0, 0.3333, 0.2177], ["H", 0.1667, 0.6667, 0.2395], ["H", 0.3333, 0.0, 0.2395], ["H", 0.1667, 0.1667, 0.2395], ["H", 0.3333, 0.5, 0.2395], ["H", 0.5, 0.8333, 0.2395], ["H", 0.5, 0.3333, 0.2395], ["H", 0.6667, 0.6667, 0.2395], ["H", 0.8333, 0.0, 0.2395], ["H", 0.6667, 0.1667, 0.2395], ["H", 0.8333, 0.5, 0.2395], ["H", 0.0, 0.8333, 0.2395], ["H", 0.0, 0.3333, 0.2395], ["O", 0.8299, 0.6717, 0.5904], ["O", 0.1672, 0.8184, 0.9665], ["O", 0.3255, 0.6817, 0.59], ["Ba", 0.6598, 0.603, 0.7509], ["In", 0.7043, 0.5022, 0.8807], ["O", 0.924, 0.2865, 0.737], ["O", 0.7619, 0.3988, 0.909], ["O", 0.4276, 0.7616, 0.9036], ["O", 0.339, 0.6564, 0.9652], ["O", 0.1871, 0.3867, 0.8478], ["O", 0.3328, 0.9713, 0.9106], ["O", 0.0212, 0.4871, 0.9681], ["O", 0.2957, 0.1542, 0.9673], ["Ba", 0.4737, 0.2469, 0.9321], ["In", 0.3406, 0.8428, 0.617], ["O", 0.4647, 0.4641, 0.9659], ["O", 0.6157, 0.6241, 0.6553], ["O", 0.1584, 0.6762, 0.6383], ["Ba", 0.8616, 0.8248, 0.6734], ["Ba", 0.9615, 0.3551, 0.6275], ["O", 0.6353, 0.7979, 0.5894], ["In", 0.2528, 0.0021, 0.8161], ["In", 0.6616, 0.524, 0.6183], ["O", 0.8403, 0.175, 0.5908], ["O", 0.5761, 0.9952, 0.7525], ["Ba", 0.5739, 0.6637, 0.9348], ["O", 0.4794, 0.6841, 0.7787], ["O", 0.5001, 0.4145, 0.7131], ["Ba", 0.9712, 0.3861, 0.8788], ["In", 0.4726, 0.557, 0.6887], ["In", 0.3049, 0.7922, 0.9375], ["Ba", 0.2942, 0.3585, 0.7987], ["Ba", 0.5984, 0.9367, 0.8026], ["Ba", 0.1497, 0.8009, 0.8767], ["O", 0.58, 0.1454, 0.702], ["O", 0.8576, 0.695, 0.7117], ["O", 0.0749, 0.6347, 0.9163], ["O", 0.5527, 0.3724, 0.7814], ["O", 0.4892, 0.32, 0.6448], ["O", 0.8461, 0.5755, 0.642], ["In", 0.734, 0.1126, 0.7239], ["In", 0.5874, 0.0283, 0.6687], ["O", 0.8376, 0.6659, 0.9634], ["O", 0.173, 0.8477, 0.5909], ["Ba", 0.7594, 0.9683, 0.6209], ["O", 0.48, 0.0825, 0.8231], ["O", 0.2195, 0.726, 0.7402], ["Ba", 0.881, 0.6986, 0.8214], ["In", 0.1688, 0.1534, 0.6091], ["Ba", 0.0688, 0.9217, 0.9346], ["In", 0.3201, 0.1511, 0.6678], ["O", 0.6526, 0.8626, 0.8455], ["O", 0.5002, 0.4914, 0.5911], ["O", 0.7969, 0.134, 0.8866], ["In", 0.0036, 0.6761, 0.6119], ["O", 0.2171, 0.078, 0.7045], ["In", 0.2701, 0.2655, 0.8685], ["O", 0.6719, 0.3526, 0.5918], ["O", 0.3767, 0.0159, 0.6469], ["Ba", 0.0236, 0.5167, 0.7677], ["O", 0.0019, 0.0297, 0.9678], ["O", 0.164, 0.052, 0.8496], ["O", 0.1299, 0.1386, 0.65], ["O", 0.9017, 0.6537, 0.7733], ["O", 0.1483, 0.7815, 0.8225], ["O", 0.4764, 0.9881, 0.9655], ["Ba", 0.4362, 0.1776, 0.7426], ["O", 0.7904, 0.0464, 0.6877], ["O", 0.4935, 0.4455, 0.8919], ["O", 0.6997, 0.199, 0.6426], ["Ba", 0.5413, 0.0092, 0.8745], ["O", 0.9984, 0.5083, 0.5893], ["In", 0.5297, 0.1835, 0.617], ["Ba", 0.4435, 0.6214, 0.8625], ["O", 0.3467, 0.1657, 0.5911], ["O", 0.6889, 0.339, 0.965], ["Ba", 0.2582, 0.7215, 0.6846], ["Ba", 0.0743, 0.8631, 0.7426], ["In", 0.5783, 0.3089, 0.8193], ["O", 0.1667, 0.3332, 0.5927], ["O", 0.1478, 0.1982, 0.9034], ["Ba", 0.1497, 0.3102, 0.95], ["O", 0.881, 0.1962, 0.9689], ["O", 0.2213, 0.0872, 0.7809], ["O", 0.9878, 0.9919, 0.5915], ["O", 0.8535, 0.7208, 0.8773], ["Ba", 0.0846, 0.2369, 0.699], ["Ba", 0.7112, 0.4217, 0.683], ["Ba", 0.6977, 0.0787, 0.9381], ["O", 0.256, 0.4778, 0.6784], ["Ba", 0.901, 0.9873, 0.8701], ["O", 0.7614, 0.4334, 0.8433], ["Ba", 0.3652, 0.5483, 0.6258], ["In", 0.8875, 0.5196, 0.9432], ["O", 0.6767, 0.8617, 0.9663], ["In", 0.4304, 0.771, 0.7459], ["O", 0.4849, 0.8328, 0.6482], ["O", 0.5063, 0.7409, 0.7097], ["O", 0.432, 0.3539, 0.8376], ["O", 0.5044, 0.0063, 0.5917]]}, "definitions": "The barrier for holes is the channel's valence edge less the insulator's, and that for electrons is the insulator's conduction edge less the channel's. By our own rule, the glass's valence edge passes over one filled level for every 20 anions, which in oxides usually puts it 0.2 to 0.7 eV under the highest, and with nitrogen can put it further. Its conduction edge passes over up to as many empty levels that are spread over fewer than ten atoms.", "run_times": ["r²SCAN and HSE06 on the channel's crystal (8 atoms): 8 s on 16 vCPUs (Intel Xeon).", "melt, quench and vibrations of the glass with PET-MAD, 6 runs (99 atoms): 694 to 1,998 s each on 4 vCPUs (AMD EPYC, Intel Xeon).", "r²SCAN relaxation of the glass in the DFT code, 6 runs (99 atoms): 405 to 1,136 s each on 16 vCPUs (Intel Xeon).", "levels of the glass in the DFT code, once with HSE06 and twice with dielectric-dependent PBE0, 6 runs (99 atoms): 442 to 890 s each on 16 vCPUs (Intel Xeon).", "melt and quench of the insulator on the channel with PET-MAD, 10 runs (268 atoms): 1,232 to 2,537 s each on 16 vCPUs (AMD EPYC).", "r²SCAN relaxation of the stack in the DFT code, 10 runs (364 atoms): 293 to 583 s each on 16 vCPUs (Intel Xeon)."]}